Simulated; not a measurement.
{"formula": "Pb2P2S6", "space_group": "P2_1/c", "property": "refractive index and optical absorption", "method": {"name": "r²SCAN by independent particles, moved to HSE06's gap, without excitons, local fields, phonons or spin–orbit coupling", "program": "dft", "known_error": "In our tests on 54 crystals with direct gaps over 1.2 eV, it missed the refractive index measured below the gap by 3% on average, while Abbe numbers were about a quarter too high, and absorption near the edge was often only half the measured."}, "notes": ["If p, d or f levels of Pb form a band edge, spin–orbit coupling mixes them, which can brighten a weak or forbidden transition, though not one that parity forbids, and can shrink the spread between polarisations.", "The onsets share the error of HSE06's gap. In our tests on 56 compounds of Tl, Pb or Bi, HSE06 without spin–orbit coupling missed the measured gap by 0.5 eV on average, and was usually too wide.", "Coordinates of k are in the reciprocal axes of the conventional cell.", "The remaining notes are on the crystal's structure and ground state.", "The gap in r²SCAN is typically 20 to 30% too narrow, by our tests.", "With spin–orbit coupling a gap in r²SCAN is usually too narrow, so it needn't be nearer the real one than the gap without."], "caution": "Some of these results are doubtful; see the notes after them.", "structure": {"cell": {"a": 6.721, "b": 7.549, "c": 11.405, "beta": 124.42}, "sites": [["Pb", "4e", 0.2159, 0.1212, 0.2509], ["P", "4e", 0.1287, 0.6084, 0.0657], ["S", "4e", 0.0888, 0.1997, 0.9402], ["S", "4e", 0.278, 0.6905, 0.9625], ["S", "4e", 0.3665, 0.5034, 0.2598]], "relaxed_in": "r²SCAN", "starting_structure": "a calculated one from the Materials Project"}, "values": {"refractive_index_at_long_wavelengths": 2.66, "electronic_permittivity": 7.09, "refractive_index_at_589_nm": 2.86, "refractive_index_at_589_nm_by_polarisation": {"along b": 2.83, "at 22° from a": 2.85, "at 12° from c": 2.9}, "birefringence_at_long_wavelengths": 0.063, "birefringence_at_589_nm": 0.065, "abbe_number": 11, "onset_of_direct_absorption_at_1_per_μm_eV": 3.18, "onset_above_band_gap_eV": 0.19, "onset_of_direct_absorption_at_10_per_μm_eV": 3.51, "direct_absorption_at_589_nm_per_μm": 0, "efficiency_of_an_ideal_solar_cell_0.5_μm_thick_by_direct_absorption_percent": 2.7}, "ground_state": {"method": "r²SCAN", "program": "dft", "energy_above_hull_meV_per_atom": 0, "magnetic_order": "none"}, "notes_on_the_results": {"notes": ["Every transition is moved up by 0.47 eV, which makes the least direct gap 3.16 eV, as in HSE06. The band gap in HSE06 is 2.99 eV, and without phonons nothing is absorbed between the two.", "The transition across r²SCAN's least direct gap, at a point near k = (0.45, 0, −0.66), is weak: its Kane energy 2|p|²/m is 0.20 eV, as a mean over polarisations. The first transition at that point whose mean Kane energy is 1 eV or more lies 0.73 eV higher.", "Some polarisation reaches 1 per μm at 3.16 eV, and at 3.32 eV all of them do, a spread of 0.15 eV. The first polarisation lies nearly perpendicular to the bc plane and the last at 15° from c, 84° apart.", "Up to 10 eV, the mean ε₂, smoothed by 0.1 eV, has peaks of 13 at 4.9 eV and 5.9 at 8.5 eV.", "Sunlight (AM1.5G) offers 1.9 mA/cm² above the band gap of 2.99 eV, of which a film 500 nm thick on a mirror, with no reflection at its front, absorbs 1.1 by direct transitions. With only the radiative loss of a perfect absorber with that gap, a film's efficiency would be 2.7%.", "Spin–orbit coupling, which is left out, narrows the least direct gap by 0.34 eV, and may move the onsets by as much. A solar cell's efficiency could be far from this one."]}, "run_times": {"this_property": ["HSE06 single point with band energies (20 atoms, 24 k-points, bands at 11 k-points): 14 s on 32 vCPUs (AMD EPYC).", "r²SCAN single point with independent-particle optics (20 atoms, 36 k-points, 18-point k-mesh for the optics, 162 bands, k·p interpolation between the k-points): 3.2 min on 4 vCPUs (Intel Xeon).", "r²SCAN single point with independent-particle optics (20 atoms, 36 k-points, 1 k-point for the optics, 40 empty bands): 76 s on 4 vCPUs (Intel Xeon).", "Together these used 25 vCPU-minutes."]}}